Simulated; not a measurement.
{"series": "Guests as interstitials at the coincidence interface of Al3Sc(111) with N-terminated WC-type TaN(0001)", "what_changes": "the guest", "about": "These values are gathered from the members' own records, and the series may have further members that aren't given here. A pair of members is compared in the methods that have both. The methods disagree on it if two put it in opposite orders, each by more than any stated margin, and it's otherwise too close to tell if one is within that margin. Signs are counted likewise. A percentage is null where the mean size is within the margin. Agreement between methods doesn't show that they're right.", "quantities": [{"quantity": "segregation energy, in eV: the guest's lowest form at the interface less its lowest in the bulk, so negative where it's bound", "methods_and_checks": ["r²SCAN relaxations, from a learned potential's search, with the other methods as single points on those structures, scaled to their own lattices. They're at 0 K, with one guest in a small periodic cell. A guest is kept to its named sort of site, in the bulk too, though it may prefer another. In our tests on 6 cases at interfaces, twice the area moved the lowest segregation energy by 0.04 eV on average (8% of the mean size, and at most 0.11 eV), and the change in the work of separation by 0.07 eV on average (8% of the mean size, and at most 0.18 eV). Harder searches on other potentials found a form over 0.05 eV lower, in the bulk or at the interface, in none of 20 random cases, and on the faces in 4 of 20. None of those tests had a compound wire or SiO2. An added guest in a conducting compound has many forms. Too few measurements could be compared to pass or fail our segregation energies at interfaces. Against the only one, a loosely measured enthalpy at Al's interface with Al₂O₃, r²SCAN bound the guest too weakly, by 57% of the measured size."], "members": [{"member": "B as an interstitial", "r²SCAN": -0.02, "PBEsol": -0.01, "RPBE": -0.03}, {"member": "C as an interstitial", "r²SCAN": -0.09, "PBEsol": -0.08, "RPBE": -0.08}, {"member": "N as an interstitial", "r²SCAN": -0.34, "PBEsol": -0.08, "RPBE": -0.28}, {"member": "O as an interstitial", "r²SCAN": -1.18, "PBEsol": -1.03, "RPBE": -0.97}, {"member": "F as an interstitial", "r²SCAN": -1.13, "PBEsol": -0.98, "RPBE": -0.89}], "agreement": {"margin": 0.05, "all methods": {"on_each_member's_sign": {"agree": 4, "disagree": 0, "too_close_to_tell": 1}, "on_each_pair's_order": {"agree": 7, "disagree": 0, "too_close_to_tell": 3}}, "PBEsol against r²SCAN": {"on_each_member's_sign": {"agree": 4, "disagree": 0, "too_close_to_tell": 1}, "on_each_pair's_order": {"agree": 8, "disagree": 0, "too_close_to_tell": 2}, "mean_difference": 0.116, "mean_absolute_difference_as_percent_of_the_mean_size": 21.0, "mean_absolute_difference_in_changes_between_members_as_percent_of_their_mean_size": 19.0}, "RPBE against r²SCAN": {"on_each_member's_sign": {"agree": 4, "disagree": 0, "too_close_to_tell": 1}, "on_each_pair's_order": {"agree": 8, "disagree": 0, "too_close_to_tell": 2}, "mean_difference": 0.102, "mean_absolute_difference_as_percent_of_the_mean_size": 19.2, "mean_absolute_difference_in_changes_between_members_as_percent_of_their_mean_size": 20.8}}}, {"quantity": "change in the ideal work of separation, in eV for each guest, when the interface is parted into two free faces, with the guest on the face of the wire", "methods_and_checks": ["r²SCAN relaxations, from a learned potential's search, with the other methods as single points on those structures, scaled to their own lattices. They're at 0 K, with one guest in a small periodic cell. A guest is kept to its named sort of site, in the bulk too, though it may prefer another. In our tests on 6 cases at interfaces, twice the area moved the lowest segregation energy by 0.04 eV on average (8% of the mean size, and at most 0.11 eV), and the change in the work of separation by 0.07 eV on average (8% of the mean size, and at most 0.18 eV). Harder searches on other potentials found a form over 0.05 eV lower, in the bulk or at the interface, in none of 20 random cases, and on the faces in 4 of 20. None of those tests had a compound wire or SiO2. An added guest in a conducting compound has many forms. This sort missed its lab check, of the sign of a guest's effect on adhesion. With the guest in the lowest form that counted on either face, r²SCAN (in some cases r²SCAN+rVV10) had the right sign in 12 of 13 cases where it lowers a measured adhesion, and in 6 of 11 where it raises one (3 of 11 before we found values on oxides' faces unsound, and stopped counting them). With the guest kept on the wire's face those were 9 of 13 and 9 of 11. Most of the measurements are loose, and a bare face can be far more reactive than a real one."], "members": [{"member": "B as an interstitial", "note": "The clean Al3Sc parts more easily within itself, so this isn't where the joint would break, and its own atoms may also gain by staying on the other face. So its faces are metastable, and the value of a guest that disturbs them is unsure by up to about 1.4 eV.", "r²SCAN": -1.07, "PBEsol": -0.82, "RPBE": -0.79}, {"member": "C as an interstitial", "note": "The clean Al3Sc parts more easily within itself, so this isn't where the joint would break, and its own atoms may also gain by staying on the other face. So its faces are metastable, and the value of a guest that disturbs them is unsure by up to about 1.4 eV.", "r²SCAN": -0.59, "PBEsol": -0.57, "RPBE": -0.5}, {"member": "N as an interstitial", "note": "The clean Al3Sc parts more easily within itself, so this isn't where the joint would break, and its own atoms may also gain by staying on the other face. So its faces are metastable, and the value of a guest that disturbs them is unsure by up to about 1.4 eV.", "r²SCAN": -0.4, "PBEsol": -0.43, "RPBE": -0.47}, {"member": "O as an interstitial", "note": "Relaxed again without the guest, the host of the form on the TaN ends in another form, 1.42 eV below the clean parted cell in r²SCAN. The guest's energies there count from that host. If it takes that form only once the guest has gone, they're too high by as much. The clean Al3Sc parts more easily within itself, so this isn't where the joint would break, and its own atoms may also gain by staying on the other face. So its faces are metastable, and the value of a guest that disturbs them is unsure by up to about 1.4 eV.", "r²SCAN": -0.5, "PBEsol": -0.6, "RPBE": -0.62}, {"member": "F as an interstitial", "note": "Relaxed again without the guest, the host of the form on the TaN ends in another form, 1.42 eV below the clean parted cell in r²SCAN. The guest's energies there count from that host. If it takes that form only once the guest has gone, they're too high by as much. The clean Al3Sc parts more easily within itself, so this isn't where the joint would break, and its own atoms may also gain by staying on the other face. So its faces are metastable, and the value of a guest that disturbs them is unsure by up to about 1.4 eV.", "r²SCAN": -1.44, "PBEsol": -1.5, "RPBE": -1.61}], "agreement": {"margin": 0.05, "all methods": {"on_each_member's_sign": {"agree": 5, "disagree": 0}, "on_each_pair's_order": {"agree": 8, "disagree": 1, "too_close_to_tell": 1}}, "PBEsol against r²SCAN": {"on_each_member's_sign": {"agree": 5, "disagree": 0}, "on_each_pair's_order": {"agree": 9, "disagree": 0, "too_close_to_tell": 1}, "mean_difference": 0.016, "mean_absolute_difference_as_percent_of_the_mean_size": 11.5, "mean_absolute_difference_in_changes_between_members_as_percent_of_their_mean_size": 29.4}, "RPBE against r²SCAN": {"on_each_member's_sign": {"agree": 5, "disagree": 0}, "on_each_pair's_order": {"agree": 8, "disagree": 1, "too_close_to_tell": 1}, "mean_difference": 0.002, "mean_absolute_difference_as_percent_of_the_mean_size": 18.2, "mean_absolute_difference_in_changes_between_members_as_percent_of_their_mean_size": 41.9}}}, {"quantity": "change in the ideal work of separation, in eV for each guest, when the interface is parted into two free faces, with the guest on the face of the other material", "methods_and_checks": ["r²SCAN relaxations, from a learned potential's search, with the other methods as single points on those structures, scaled to their own lattices. They're at 0 K, with one guest in a small periodic cell. A guest is kept to its named sort of site, in the bulk too, though it may prefer another. In our tests on 6 cases at interfaces, twice the area moved the lowest segregation energy by 0.04 eV on average (8% of the mean size, and at most 0.11 eV), and the change in the work of separation by 0.07 eV on average (8% of the mean size, and at most 0.18 eV). Harder searches on other potentials found a form over 0.05 eV lower, in the bulk or at the interface, in none of 20 random cases, and on the faces in 4 of 20. None of those tests had a compound wire or SiO2. An added guest in a conducting compound has many forms. This sort missed its lab check, of the sign of a guest's effect on adhesion. With the guest in the lowest form that counted on either face, r²SCAN (in some cases r²SCAN+rVV10) had the right sign in 12 of 13 cases where it lowers a measured adhesion, and in 6 of 11 where it raises one (3 of 11 before we found values on oxides' faces unsound, and stopped counting them). With the guest kept on the wire's face those were 9 of 13 and 9 of 11. Most of the measurements are loose, and a bare face can be far more reactive than a real one."], "members": [{"member": "B as an interstitial", "note": "The clean Al3Sc parts more easily within itself, so this isn't where the joint would break, and its own atoms may also gain by staying on the other face. So its faces are metastable, and the value of a guest that disturbs them is unsure by up to about 1.4 eV.", "r²SCAN": -3.44, "PBEsol": -3.46, "RPBE": -2.92}, {"member": "C as an interstitial", "note": "The clean Al3Sc parts more easily within itself, so this isn't where the joint would break, and its own atoms may also gain by staying on the other face. So its faces are metastable, and the value of a guest that disturbs them is unsure by up to about 1.4 eV.", "r²SCAN": 0.03, "PBEsol": -0.27, "RPBE": 0.18}, {"member": "N as an interstitial", "note": "The clean Al3Sc parts more easily within itself, so this isn't where the joint would break, and its own atoms may also gain by staying on the other face. So its faces are metastable, and the value of a guest that disturbs them is unsure by up to about 1.4 eV.", "r²SCAN": 1.66, "PBEsol": 1.68, "RPBE": 0.95}, {"member": "O as an interstitial", "note": "Relaxed again without the guest, the host of the form on the TaN ends in another form, 1.42 eV below the clean parted cell in r²SCAN. The guest's energies there count from that host. If it takes that form only once the guest has gone, they're too high by as much. The clean Al3Sc parts more easily within itself, so this isn't where the joint would break, and its own atoms may also gain by staying on the other face. So its faces are metastable, and the value of a guest that disturbs them is unsure by up to about 1.4 eV.", "r²SCAN": 1.08, "PBEsol": 0.89, "RPBE": 0.44}, {"member": "F as an interstitial", "note": "Relaxed again without the guest, the host of the form on the TaN ends in another form, 1.42 eV below the clean parted cell in r²SCAN. The guest's energies there count from that host. If it takes that form only once the guest has gone, they're too high by as much. The clean Al3Sc parts more easily within itself, so this isn't where the joint would break, and its own atoms may also gain by staying on the other face. So its faces are metastable, and the value of a guest that disturbs them is unsure by up to about 1.4 eV.", "r²SCAN": -2.31, "PBEsol": -2.38, "RPBE": -2.63}], "agreement": {"margin": 0.05, "all methods": {"on_each_member's_sign": {"agree": 4, "disagree": 1}, "on_each_pair's_order": {"agree": 10, "disagree": 0}}, "PBEsol against r²SCAN": {"on_each_member's_sign": {"agree": 4, "disagree": 0, "too_close_to_tell": 1}, "on_each_pair's_order": {"agree": 10, "disagree": 0}, "mean_difference": -0.112, "mean_absolute_difference_as_percent_of_the_mean_size": 7.0, "mean_absolute_difference_in_changes_between_members_as_percent_of_their_mean_size": 6.0}, "RPBE against r²SCAN": {"on_each_member's_sign": {"agree": 4, "disagree": 0, "too_close_to_tell": 1}, "on_each_pair's_order": {"agree": 10, "disagree": 0}, "mean_difference": -0.2, "mean_absolute_difference_as_percent_of_the_mean_size": 27.5, "mean_absolute_difference_in_changes_between_members_as_percent_of_their_mean_size": 23.9}}}]}